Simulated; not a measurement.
{"formula": "Y4SiSbSe2", "space_group": "P2/m", "property": "plasma frequency and Fermi velocity", "method": {"name": "r²SCAN+rVV10", "program": "The DFT code and BoltzTraP2 26.3.1", "known_error": "In our tests on 28 metals, its plasma frequencies missed the measured ones by 13% in the median and were mostly too high, most of all in the magnets Fe and FeSn, at 1.7 and 2.6 times the measured."}, "notes": ["BoltzTraP2 interpolated the bands from 2132 irreducible k-points. The sums over the Fermi surface are at 300 K, without spin–orbit coupling. The plasma frequency is Drude's, unscreened. All electrons are taken to have one mean free path λ, which isn't calculated. Correlations that make electrons heavier are left out."], "values": {"plasma_frequency_eV": 3.7, "rms_fermi_velocity_1e5_m_per_s": 7.6, "resistivity_times_mean_free_path_1e-16_ohm_m2": 27.4, "lowest_plasma_frequency_eV": 3.62, "highest_plasma_frequency_eV": 3.81, "resistivity_times_mean_free_path_along_best_axis_1e-16_ohm_m2": 26.1, "resistivity_times_mean_free_path_along_worst_axis_1e-16_ohm_m2": 28.2}, "structure": {"cell": {"a": 7.208, "b": 4.163, "c": 7.257, "beta": 109.37}, "sites": [["Y", "2m", 0.2477, 0, 0.7631], ["Y", "2n", 0.2406, 0.5, 0.2353], ["Si", "1a", 0, 0, 0], ["Sb", "1f", 0, 0.5, 0.5], ["Se", "1e", 0.5, 0.5, 0], ["Se", "1g", 0.5, 0, 0.5]], "relaxed_in": "r²SCAN+rVV10", "starting_structure": "a calculated one from the Alexandria database"}, "ground_state": {"method": "r²SCAN+rVV10", "program": "dft", "energy_above_hull_meV_per_atom": 39, "magnetic_order": "none"}, "notes_on_the_results": {"notes": ["The plasma frequency is 3.81 eV along b, 3.69 at 10° from the normal to the bc plane and 3.62 at 10° from c, with a root mean square of 3.70. On their own k-mesh, these sums have 0.23 states per eV and atom at the Fermi level.", "The resistivity times λ is 26.1 × 10⁻¹⁶ Ω m² along b, 28.0 at 8° from the normal to the bc plane and 28.2 at 8° from c, with a harmonic mean of 27.4."]}, "run_times": {"this_property": ["r²SCAN+rVV10 single point with band energies, 7 runs (8 atoms, 240 k-points): from 9 s (bands at 104 k-points) to 40 s (bands at 2,132 k-points) on 16 vCPUs (AMD EPYC), summing to 2.0 min.", "BoltzTraP2, band interpolation and Boltzmann transport, 4 runs (8 atoms, 3 bands): from 4 s (104 irreducible k-points) to 24 s (2,132 irreducible k-points) on 4 vCPUs (AMD EPYC), summing to 36 s.", "Together these used 34 vCPU-minutes."]}}